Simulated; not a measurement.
{"formula": "KHAs2O6", "space_group": "P2_1/c", "property": "band gap under pressure", "method": {"name": "r²SCAN, from cells of slightly less and more volume with the shape and atoms relaxed, at 0 K", "program": "dft", "known_error": "In our tests of r²SCAN on nine mostly stiff crystals without moments, the gap's dE/d ln V was on average 1.0 eV from the measured one and its dE/dP 7 meV per GPa, though a soft crystal's error per GPa can be many times that."}, "notes": ["The remaining notes are on the crystal's structure and ground state.", "The gap in r²SCAN is typically 20 to 30% too narrow, by our tests."], "structure": {"cell": {"a": 6.073, "b": 9.722, "c": 9.138, "beta": 94.92}, "sites": [["K", "4e", 0.1068, 0.1922, 0.4734], ["H", "4e", 0.0525, 0.5448, 0.2868], ["As", "4e", 0.3422, 0.6119, 0.7558], ["As", "4e", 0.3876, 0.5986, 0.4163], ["O", "4e", 0.1133, 0.56, 0.8228], ["O", "4e", 0.12, 0.6291, 0.3321], ["O", "4e", 0.2985, 0.686, 0.5861], ["O", "4e", 0.335, 0.0698, 0.9948], ["O", "4e", 0.4663, 0.5179, 0.241], ["O", "4e", 0.4902, 0.7325, 0.8621]], "relaxed_in": "r²SCAN", "starting_structure": "a measured one from the Crystallography Open Database"}, "values": {"gap_slope_with_pressure_meV_per_GPa": 71.8, "gap_slope_with_log_volume_eV": -2.67, "least_direct_gap_slope_with_log_volume_eV": -2.88, "hydrostatic_bulk_modulus_GPa": 37.2}, "ground_state": {"method": "r²SCAN", "program": "dft", "energy_above_hull_meV_per_atom": 0, "band_gap_eV": 3.83, "magnetic_order": "none"}, "notes_on_the_results": {"notes": ["With 2% less and more volume (steps of 0.02 in ln V), and the shape and atoms relaxed, the pressure changes by +0.76 and −0.73 GPa, which is a bulk modulus of 37.2 GPa. Each 1% of volume changes a by 0.66%, b by −0.01% and c by 0.38%, and the angles too.", "The r²SCAN gap changes by +54 meV when squeezed and by −53 meV when stretched, so dE/d ln V is −2.67 eV and dE/dP is 71.8 meV per GPa.", "The least direct gap changes by +59 meV when squeezed and by −57 meV when stretched, so its dE/d ln V is −2.88 eV and its dE/dP is 77.5 meV per GPa."]}, "run_times": {"this_property": ["r²SCAN relaxation in a fixed cell, 9 runs (40 atoms, 72 k-points): from 29 s (5 steps) to 57 s (7 steps) on 16 vCPUs (AMD EPYC), summing to 6.2 min.", "r²SCAN single point with band energies, 3 runs (40 atoms, 20 k-points, bands at 73 k-points): 27 to 30 s each on 16 vCPUs, summing to 87 s.", "Together these used 2.0 vCPU-hours."]}}